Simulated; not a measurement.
{"formula": "CaZn7O8", "space_group": "P3m1", "property": "Seebeck coefficient against doping and temperature", "of": {"carriers": "holes"}, "method": {"name": "Boltzmann equation at a constant relaxation time, on HSE06's bands with spin–orbit coupling, as our own script fitted them to its levels and r²SCAN's", "program": "The DFT code and BoltzTraP2 26.3.1", "known_error": "In our only tests with gaps over 1 eV in r²SCAN, on three oxides and TiCoSb, whose gaps reach 2.2 eV, it fell short of all 14 measured coefficients, typically by a third."}, "notes": ["BoltzTraP2 interpolated the bands from 66 k-points that symmetry leaves distinct, and misses further points near the edges by about 1 meV.", "Each mass is that of one parabolic band with as many holes and the same conductivity or Seebeck coefficient.", "The values without an axis are for grains of all orientations side by side.", "While one sign of carrier conducts, the coefficient depends on how the relaxation time changes with energy, and not on its length. The second set of values has scattering in proportion to the density of states, which in doped crystals missed measurements by more, nearly always falling short, and sometimes had the wrong sign.", "Doping only moves the Fermi level in the static crystal's bands, which is crude at 10²¹ per cm³. Phonon drag and polarons are left out, and whether the crystal can be so doped or so heated isn't calculated.", "The remaining notes are on the crystal's structure and ground state.", "The gap of an oxide of Zn, Cd, In or tetravalent Sn in r²SCAN is often half the real one."], "caution": "Some of these results are doubtful; see the notes after them.", "structure": {"cell": {"a": 6.603, "c": 5.249}, "sites": [["Ca", "1a", 0, 0, 0], ["Zn", "1b", "1/3", "2/3", 0.4979], ["Zn", "3d", 0.5001, 0.4999, 0.9969], ["Zn", "3d", 0.8285, 0.1715, 0.5015], ["O", "1a", 0, 0, 0.4311], ["O", "1b", "1/3", "2/3", 0.88], ["O", "3d", 0.4987, 0.5013, 0.3769], ["O", "3d", 0.8196, 0.1804, 0.8735]], "relaxed_in": "r²SCAN", "starting_structure": "a calculated one, made by putting other elements into a structure from the Materials Project or the Crystallography Open Database and relaxing it with the learned potential PET-OMat"}, "values": {"net_doping_per_cm3": [1e+18, 1e+19, 1e+20, 1e+21], "seebeck_coefficient_microvolt_per_K": {"300 K": [686, 488, 294, 124], "600 K": [777, 579, 382, 192], "900 K": [818, 620, 422, 226]}, "seebeck_coefficient_with_scattering_by_density_of_states_microvolt_per_K": {"300 K": [603, 407, 223, 83], "600 K": [716, 517, 322, 142], "900 K": [768, 569, 372, 181]}, "seebeck_coefficient_by_axis_microvolt_per_K": {"a": {"300 K": [683, 485, 292, 123], "600 K": [775, 577, 379, 190], "900 K": [815, 617, 419, 223]}, "c": {"300 K": [694, 496, 300, 127], "600 K": [782, 584, 387, 196], "900 K": [824, 626, 428, 232]}}, "conductivity_over_relaxation_time_1e18_per_ohm_m_s": {"300 K": [0.011, 0.11, 1.1, 11], "600 K": [0.01, 0.1, 1.0, 9.9], "900 K": [0.0091, 0.091, 0.91, 8.7]}, "conductivity_over_relaxation_time_by_axis_1e18_per_ohm_m_s": {"a": {"300 K": [0.012, 0.12, 1.1, 11], "600 K": [0.011, 0.11, 1.0, 10], "900 K": [0.0092, 0.092, 0.92, 8.8]}, "c": {"300 K": [0.01, 0.1, 1.0, 10], "600 K": [0.0097, 0.097, 0.97, 9.6], "900 K": [0.0089, 0.089, 0.88, 8.6]}}, "fermi_level_below_the_valence_band_top_eV": {"300 K": [-0.13, -0.07, -0.01, 0.08], "600 K": [-0.33, -0.21, -0.09, 0.05], "900 K": [-0.55, -0.37, -0.19, 0.0]}, "conductivity_mass_in_electron_masses": {"300 K": [2.6, 2.6, 2.6, 2.6], "600 K": [2.7, 2.7, 2.8, 2.8], "900 K": [3.1, 3.1, 3.1, 3.2]}, "seebeck_mass_in_electron_masses": {"300 K": [4.5, 4.5, 4.5, 4.7], "600 K": [4.5, 4.5, 4.5, 4.5], "900 K": [4.1, 4.1, 4.1, 4.0]}, "highest_power_factor_over_relaxation_time_1e10_W_per_m_K2_s": {"300 K": 16, "600 K": 36, "900 K": 45}, "doping_at_that_power_factor_per_cm3": {"300 K": 9e+20, "600 K": 1e+21, "900 K": 1e+21}, "seebeck_coefficient_at_that_power_factor_microvolt_per_K": {"300 K": 129, "600 K": 192, "900 K": 226}, "gap_of_these_bands_eV": 2.8}, "ground_state": {"method": "r²SCAN", "program": "dft", "energy_above_hull_meV_per_atom": 39, "magnetic_order": "none"}, "notes_on_the_results": {"notes": ["The bands are r²SCAN's, corrected by a fit to HSE06's own levels at 40 k-points. Near the edges the fit misses a point that is left out of it by about 2 meV, on average.", "The bands have a gap of 2.80 eV, against a gap of 1.53 eV in r²SCAN with spin–orbit coupling.", "Within 0.3 eV of their top, the valence bands have maxima at Γ (one valley) and at Γ (one valley, shared by 2 bands, 0.02 eV lower).", "The highest power factor is sought among the dopings of 10¹⁷ to 10²¹ per cm³ that give the coefficient the carriers' own sign, and leave the Fermi level within 0.5 eV of the gap. At 600 and 900 K it is still rising at one of those limits."]}, "run_times": {"this_property": ["r²SCAN+SOC single point with band energies, 5 runs (16 atoms, 60 k-points): from 13 s (bands at 10 k-points) to 24 s (bands at 32 k-points) on 16 vCPUs (AMD EPYC), summing to 92 s.", "Gaussian-process model of a hybrid's correction to the bands, 3 runs: 1 s each on 4 vCPUs (AMD EPYC), summing to 3 s.", "HSE06+SOC single point with band energies, 3 runs (16 atoms, 36 k-points, light settings): from 4.2 min (bands at 9 k-points) to 5.5 min (bands at 12 k-points) on 16 vCPUs (AMD EPYC), summing to 14 min.", "BoltzTraP2, band interpolation and Boltzmann transport (16 atoms, 24 bands, 66 irreducible k-points): 10 s on 4 vCPUs (AMD EPYC).", "BoltzTraP2, band interpolation and search for valleys (16 atoms, 24 bands, 66 irreducible k-points): 3 s on 4 vCPUs (AMD EPYC).", "Together these used 4.1 vCPU-hours."]}}